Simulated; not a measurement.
{"formula": "BaScSe2F", "space_group": "P4/mmm", "property": "relaxed structure and formation energy", "method": {"name": "r²SCAN", "program": "dft", "known_error": "On compounds other than oxides and halides in our tests, it missed measured formation enthalpies by 0.06 eV per atom and volumes by 1.6% on average. Its competing phases and elements may have used one too. Put on one zero, their energies agreed within 0.13 meV per atom in nine of ten, but about one magnetic run in fifty ended in another state."}, "notes": ["A learned potential took the relaxation's first steps, and DFT finished it. No distortion of lower symmetry was looked for, except any that an order of spins or orbitals brings, so the crystal may be unstable against one.", "The hull is built from a list of measured and predicted phases of these elements, in the same method. Most of those were relaxed by a learned potential and then loosely by DFT, which in a few left the potential's cell as it was.", "In our tests the cohesive energies of 22 transition metals missed by 0.4 eV per atom on average, and a compound carries its elements' errors in proportion.", "The formation energy is relative to bcc Ba, hcp Sc (ferromagnetic in r²SCAN, unlike the real metal; the moments lower that metal by about 40 meV per Sc atom), trigonal Se and F₂ molecules.", "Our list of phases has no other structure of this formula, so none was compared.", "The gap in r²SCAN is typically 20 to 30% too narrow, by our tests."], "structure": {"cell": {"a": 5.359, "c": 4.164}, "sites": [["Ba", "1a", 0, 0, 0], ["Sc", "1d", 0.5, 0.5, 0.5], ["Se", "2e", 0, 0.5, 0.5], ["F", "1c", 0.5, 0.5, 0]], "relaxed_in": "r²SCAN", "before_relaxation": {"source": "a calculated one from the Alexandria database", "space_group": "P4/mmm", "cell": {"a": 5.387, "c": 4.21}, "sites": [["Ba", "1a", 0, 0, 0], ["Sc", "1d", 0.5, 0.5, 0.5], ["Se", "2e", 0, 0.5, 0.5], ["F", "1c", 0.5, 0.5, 0]]}}, "values": {"formation_energy_eV_per_atom": -2.767, "energy_above_hull_meV_per_atom": 4, "cohesive_energy_eV_per_atom": 5.17, "band_gap_eV": 1.3, "gap_is_direct": false, "least_direct_gap_eV": 1.54, "density_g_per_cm3": 4.99, "volume_Å3_per_atom": 23.92, "magnetic_order": "none", "dimensions_of_bonding": 3, "is_polar": false, "nearest_neighbours_Å": {"Sc–F": 2.08, "Sc–Se": 2.68, "Ba–Se": 3.39}, "neighbours": {"Ba": "8 Se at 3.39 Å [BaSe₈ cube]", "Sc": "2 F at 2.08 Å (180° apart) and 4 Se at 2.68 Å [ScF₂Se₄ octahedron]", "Se": "2 Sc at 2.68 Å (180° apart) and 4 Ba at 3.39 Å", "F": "2 Sc at 2.08 Å (180° apart)"}, "shortest_distances_of_other_pairs_Å": {"Ba–F": 3.79}, "lowest_mixture_of_other_formulas": [{"formula": "BaSc2Se4", "space_group": "Pnma", "share_of_atoms": 0.583, "formation_energy_eV_per_atom": -2.126, "structure_is_by_analogy": true}, {"formula": "Ba3Sc2F12", "space_group": "P4/mbm", "share_of_atoms": 0.283, "formation_energy_eV_per_atom": -4.279, "structure_is_by_analogy": true}, {"formula": "BaSe", "space_group": "Fm-3m", "share_of_atoms": 0.133, "formation_energy_eV_per_atom": -2.389, "structure_is_from": "the Materials Project"}], "energy_above_that_mixture_meV_per_atom": 4}, "notes_on_the_results": {"notes": ["Through its 8 Se, Ba shares faces with 2 Ba, edges with 4 Ba and 8 Sc, and corners with 8 Ba. Through its 4 Se and 2 F, Sc shares edges with 8 Ba, and corners with 6 Sc (Sc–F/Se–Sc 180°).", "The relaxed crystal is itself among the listed phases, one from Alexandria.", "No moments survive from a start with parallel spins.", "The band gap is indirect, from A to Γ. The least direct gap lies at Γ."]}, "run_times": {"relaxation_and_ground_state": ["The learned potential PET-MAD, first guess at the structure, which DFT may not use (5 atoms): 14 s on 4 vCPUs (AMD EPYC).", "r²SCAN single point, 2 runs (5 atoms): 7 s (72 k-points, spin-polarised) and 10 s (300 k-points) on 4 vCPUs (AMD EPYC).", "r²SCAN relaxation (5 atoms, 72 k-points, 5 steps): 9 s on 4 vCPUs (AMD EPYC).", "r²SCAN single point with band energies, 2 runs (5 atoms, 72 k-points): 7 s (bands at 6 k-points) and 10 s (bands at 59 k-points) on 4 vCPUs (AMD EPYC).", "Together these used 3.8 vCPU-minutes."]}}